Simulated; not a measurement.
{"material": "amorphous SiO₂/largely crystalline HfO₂ with an oxide layer of C, at 3.6×10¹⁴ cations/cm²", "family": "thinner and thicker dipole layers between amorphous silica and largely crystalline hafnia", "design": {"dopant": "C", "codopant": null, "share": 50, "cations": 4}, "added_cations_1e14_per_cm2": {"C": 3.63}, "method": "Learned potentials made this structure. NEP89 quenched the two films, and PET-MAD relaxed them, and then, with every mass set to 25 u, melted the middle of the stack at 5000 K, held it at 3200 K for 4.5 ps, cooled it to 1400 K in 9 ps and then to 100 K, and relaxed it. r²SCAN at 500 eV (PAW, Γ point, dipole correction) then relaxed it for up to 12 steps, towards 0.12 eV/Å. Atoms tagged 0 stayed where the potentials put them, and those tagged 2 moved as one body. The undoped stacks' and crystalline oxides' values were calculated beforehand in the DFT code, with the same PAW files. A threshold shift is the vacuum step of a blank, which is the same stack with a layer of HfO₂, less this stack's. In trials with C alone, at eight cations a cell, no chain of bonds joined the silica to the hafnia in 12 of 16 cells. The shift of such a cell is that of two separate faces with the oxide between them, and not of a bonded gate stack. About half of the carbon was free CO₂. The blank's layer has as many cations as this one. What HSE06 adds to the blank is taken from a blank with eight. No cell was tested for whether bonds still join the silica to the hafnia.", "check_against_measurements": "At this dose the method failed its check. With La, Al and Y, mean shifts from the blank were 0.165 V off, where predicting no shift gives 0.166, though the three came out in the measured order. From the stack with no layer, which wasn't the check's zero, they were 0.05 V off. The measured values were interpolated or scaled from other doses, and the other elements and quantities are unchecked at this one. No measured shift was compared for C.", "limits": "There is no silicon channel, gate metal or fixed charge, and the layer was put at the interface by hand. The potentials have no explicit long-range electrostatics. PET-MAD's energies favour large dipoles more than r²SCAN's do, so it probably exaggerates differences between layers. The slab's free faces can set its gap. The melt's height is fixed by an assumed volume for each oxide, which the added thickness mostly repeats.", "note": "This is one small glass. Its step scatters from glass to glass by 0.6 to 1.2 V, depending on the layer, so only the mean of many is a prediction. A state's shares are as the DFT code divides it among the atoms, and another division would give other shares.", "zero_of_the_shifts": "The blank only adds HfO₂ to HfO₂, which should shift nothing, yet its vacuum step lies 0.21 ± 0.05 V from that of the stack with no layer, for an unknown cause. So the zero of these shifts is unsure by about that much, and those from the blank were mostly more negative than the measured ones.", "r2SCAN": {"vacuum_step_hafnia_less_silica_eV": -0.924, "slab_gap_eV": 4.318, "highest_filled_state_shares": {"Si": 0.01, "O": 0.94, "Hf": 0.05, "C": 0.0}, "lowest_empty_state_shares": {"Si": 0.0, "O": 0.39, "Hf": 0.61, "C": 0.0}, "threshold_shift_V": -0.432, "largest_force_left_eV_per_angstrom": 0.112, "dopants": {"C": {"effective_coordination_number": 2.47, "oxygen_bond_angstrom": 1.22, "share_of_its_oxygens_on_Si": 0.1, "share_of_its_oxygens_on_Hf": 0.5}}, "Si_O_Si_bridges": 44, "oxygens_on_one_Si": 8, "O_O_bonds": 0}, "structure_from_the_learned_potentials": {"cell_angstrom": [10.5, 10.5, 28.0], "elements": "Si Si O O O O Si Si O Si Si Si O O Si O O O O O Si Si Si O Si Si O O Si Si O Si O O O O O Si Si O O O O O O O O O O O Si O Si O O O Si O O O Si O O O O O O O O Si Si O O O O O O O O Hf Hf O Hf Hf O O Hf O O Hf Hf O O O Hf O O O O O O O Hf O O Hf Hf Hf Hf O O Hf Hf O O O Hf Hf O O O O O O Hf O O Hf Hf O O O O Hf O O Hf O O O Hf O Hf O O C O O C O O O O C C O", "tags": "010100010111011111010101011000001110111100011011101101011010000110011010122222112222222112211212121211111112222112212221112122121212211111221111111111111111", "positions_angstrom": [[0.085, 1.847, 6.132], [1.056, 8.155, 9.204], [5.733, 1.923, 8.795], [1.532, 2.332, 11.476], [9.48, 2.924, 5.501], [9.494, 8.159, 6.072], [8.336, 3.964, 6.128], [9.112, 9.781, 11.484], [6.788, 7.422, 5.842], [3.042, 1.961, 11.03], [6.811, 2.46, 9.872], [2.598, 9.509, 11.616], [6.843, 3.628, 5.553], [3.618, 8.206, 11.683], [4.958, 7.635, 10.968], [6.251, 2.266, 13.913], [5.359, 6.067, 11.015], [10.097, 0.56, 11.206], [8.656, 5.58, 6.024], [8.352, 6.81, 14.33], [0.212, 9.227, 6.423], [10.445, 2.147, 11.256], [4.4, 2.756, 8.4], [9.686, 2.831, 12.571], [8.275, 7.118, 6.504], [8.814, 7.355, 9.588], [1.405, 8.929, 10.608], [4.267, 8.167, 5.061], [3.259, 9.254, 5.811], [3.869, 7.798, 8.179], [1.657, 8.867, 5.7], [5.261, 3.991, 5.814], [5.597, 4.199, 15.423], [8.013, 6.351, 10.562], [9.445, 8.782, 12.749], [4.216, 2.88, 5.189], [6.173, 8.361, 11.748], [6.516, 9.65, 12.613], [6.846, 5.327, 11.108], [3.539, 2.91, 9.786], [1.594, 2.156, 5.583], [10.28, 0.24, 5.936], [2.362, 7.375, 8.607], [4.858, 8.064, 9.418], [2.341, 9.98, 13.146], [8.092, 7.309, 8.124], [8.188, 1.784, 9.338], [3.15, 0.348, 10.784], [6.358, 1.983, 11.327], [3.715, 9.208, 7.382], [5.457, 1.76, 12.612], [8.864, 8.88, 10.164], [5.203, 6.975, 5.74], [6.848, 4.081, 10.036], [8.313, 3.641, 7.708], [7.166, 9.239, 14.059], [8.658, 8.36, 14.137], [0.012, 2.103, 7.734], [10.408, 7.013, 9.433], [4.516, 6.73, 7.18], [3.172, 1.799, 5.86], [5.078, 5.465, 5.114], [3.427, 1.845, 7.471], [3.971, 2.342, 12.33], [10.101, 3.135, 9.999], [3.462, 0.288, 5.304], [4.916, 3.97, 7.426], [5.26, 0.138, 12.86], [7.68, 10.44, 11.844], [9.313, 2.744, 8.602], [5.567, 2.58, 15.407], [0.502, 9.185, 8.042], [8.405, 9.745, 19.278], [4.371, 4.327, 21.126], [1.894, 2.572, 22.884], [4.703, 6.077, 22.938], [9.953, 2.569, 22.939], [1.894, 6.074, 22.885], [1.448, 2.08, 14.576], [7.578, 4.413, 18.435], [3.26, 9.574, 21.411], [7.143, 9.575, 22.883], [5.848, 7.823, 22.513], [0.597, 4.319, 22.514], [4.371, 0.825, 21.127], [1.843, 7.824, 20.926], [0.596, 7.82, 22.512], [0.71, 6.106, 19.288], [8.067, 6.222, 19.23], [0.599, 0.82, 22.514], [8.511, 9.572, 21.411], [2.299, 0.192, 16.741], [2.952, 7.652, 17.466], [9.623, 0.821, 21.126], [2.451, 0.854, 18.621], [7.093, 7.82, 20.926], [9.2, 9.168, 15.41], [1.894, 9.572, 22.884], [4.409, 9.414, 15.598], [7.145, 6.075, 22.886], [5.652, 4.471, 18.37], [5.604, 7.342, 17.702], [1.695, 4.093, 18.811], [6.561, 1.784, 16.467], [9.195, 0.934, 16.94], [7.189, 8.087, 18.79], [9.761, 0.861, 18.747], [3.26, 6.076, 21.411], [5.846, 0.823, 22.514], [4.702, 9.573, 22.938], [7.141, 2.572, 22.883], [6.438, 0.684, 18.651], [7.942, 0.218, 15.692], [9.954, 6.07, 22.936], [1.843, 4.323, 20.928], [4.556, 0.726, 18.104], [8.51, 2.57, 21.412], [8.51, 6.071, 21.411], [4.7, 2.576, 22.939], [6.87, 9.751, 17.193], [0.75, 2.207, 18.594], [10.331, 7.142, 17.589], [9.621, 4.319, 21.127], [3.085, 9.464, 19.267], [3.26, 2.575, 21.411], [7.093, 0.822, 20.927], [7.826, 4.965, 16.614], [5.845, 4.324, 22.515], [7.394, 5.062, 14.645], [7.09, 4.324, 20.928], [3.21, 5.854, 19.365], [1.843, 0.825, 20.926], [9.621, 7.822, 21.124], [4.441, 9.086, 17.56], [8.89, 1.336, 14.049], [0.658, 9.902, 18.774], [4.224, 5.665, 17.738], [10.24, 4.836, 17.823], [4.372, 7.825, 21.124], [9.953, 9.57, 22.938], [3.121, 0.198, 14.954], [1.93, 4.268, 13.991], [1.539, 8.072, 18.816], [8.175, 2.375, 19.143], [4.12, 1.878, 15.252], [0.0, 6.032, 18.168], [3.266, 6.65, 14.689], [8.759, 3.513, 14.442], [9.081, 2.529, 13.714], [2.7, 4.511, 17.195], [3.099, 2.664, 19.322], [5.534, 6.701, 14.232], [7.075, 4.881, 12.622], [1.707, 3.183, 14.29], [4.387, 6.678, 14.442], [5.758, 9.396, 19.335]]}, "structure_after_r2SCAN": {"cell_angstrom": [10.5, 10.5, 28.0], "elements": "Si Si O O O O Si Si O Si Si Si O O Si O O O O O Si Si Si O Si Si O O Si Si O Si O O O O O Si Si O O O O O O O O O O O Si O Si O O O Si O O O Si O O O O O O O O Si Si O O O O O O O O Hf Hf O Hf Hf O O Hf O O Hf Hf O O O Hf O O O O O O O Hf O O Hf Hf Hf Hf O O Hf Hf O O O Hf Hf O O O O O O Hf O O Hf Hf O O O O Hf O O Hf O O O Hf O Hf O O C O O C O O O O C C O", "tags": "010100010111011111010101011000001110111100011011101101011010000110011010122222112222222112211212121211111112222112212221112122121212211111221111111111111111", "positions_angstrom": [[0.085, 1.847, 6.132], [1.06, 8.162, 9.194], [5.733, 1.923, 8.795], [1.577, 2.39, 11.43], [9.48, 2.924, 5.501], [9.494, 8.159, 6.072], [8.336, 3.964, 6.128], [9.144, 9.884, 11.348], [6.788, 7.422, 5.842], [3.08, 1.999, 11.01], [6.816, 2.522, 9.838], [2.622, 9.561, 11.536], [6.843, 3.628, 5.553], [3.64, 8.262, 11.614], [4.98, 7.674, 10.925], [6.318, 2.304, 13.888], [5.361, 6.104, 10.999], [10.124, 0.666, 11.095], [8.656, 5.58, 6.024], [8.434, 6.912, 14.151], [0.212, 9.227, 6.423], [10.498, 2.242, 11.182], [4.4, 2.756, 8.4], [9.766, 2.994, 12.464], [8.275, 7.118, 6.504], [8.828, 7.395, 9.57], [1.416, 8.979, 10.564], [4.267, 8.167, 5.061], [3.259, 9.254, 5.811], [3.869, 7.798, 8.179], [1.657, 8.867, 5.7], [5.261, 3.991, 5.814], [5.667, 4.328, 15.34], [8.015, 6.42, 10.56], [9.52, 8.899, 12.601], [4.216, 2.88, 5.189], [6.196, 8.408, 11.684], [6.561, 9.719, 12.496], [6.85, 5.369, 11.045], [3.573, 2.966, 9.786], [1.594, 2.156, 5.583], [10.28, 0.24, 5.936], [2.362, 7.375, 8.607], [4.894, 8.085, 9.376], [2.35, 10.051, 13.045], [8.092, 7.309, 8.124], [8.194, 1.811, 9.353], [3.189, 0.397, 10.709], [6.396, 2.112, 11.318], [3.715, 9.208, 7.382], [5.501, 1.834, 12.586], [8.895, 8.951, 10.052], [5.203, 6.975, 5.74], [6.845, 4.15, 9.943], [8.313, 3.641, 7.708], [7.26, 9.327, 13.916], [8.751, 8.46, 13.988], [0.012, 2.103, 7.734], [10.416, 7.024, 9.448], [4.516, 6.73, 7.18], [3.172, 1.799, 5.86], [5.078, 5.465, 5.114], [3.427, 1.845, 7.471], [3.99, 2.362, 12.329], [10.126, 3.225, 9.938], [3.462, 0.288, 5.304], [4.916, 3.97, 7.426], [5.311, 0.207, 12.774], [7.691, 10.507, 11.68], [9.313, 2.744, 8.602], [5.639, 2.698, 15.366], [0.502, 9.185, 8.042], [8.577, 9.853, 18.964], [4.577, 4.425, 20.815], [2.101, 2.669, 22.573], [4.91, 6.174, 22.627], [10.16, 2.667, 22.627], [2.101, 6.172, 22.573], [1.515, 2.173, 14.495], [7.753, 4.491, 18.246], [3.467, 9.671, 21.1], [7.35, 9.673, 22.571], [6.055, 7.92, 22.201], [0.803, 4.416, 22.202], [4.577, 0.922, 20.816], [2.049, 7.922, 20.614], [0.802, 7.918, 22.201], [0.903, 6.202, 18.943], [8.292, 6.325, 18.946], [0.806, 0.917, 22.202], [8.718, 9.67, 21.1], [2.418, 0.192, 16.519], [3.168, 7.726, 17.174], [9.83, 0.919, 20.815], [2.631, 0.945, 18.366], [7.3, 7.918, 20.614], [9.301, 9.28, 15.246], [2.101, 9.67, 22.573], [4.567, 9.536, 15.332], [7.351, 6.173, 22.574], [5.841, 4.549, 18.166], [5.817, 7.423, 17.4], [1.927, 4.208, 18.484], [6.684, 1.945, 16.408], [9.351, 1.075, 16.656], [7.378, 8.183, 18.494], [9.96, 0.97, 18.451], [3.466, 6.174, 21.1], [6.052, 0.92, 22.202], [4.909, 9.67, 22.626], [7.347, 2.67, 22.572], [6.588, 0.783, 18.426], [8.054, 0.351, 15.478], [10.16, 6.168, 22.624], [2.05, 4.421, 20.617], [4.708, 0.791, 17.859], [8.716, 2.668, 21.101], [8.717, 6.168, 21.099], [4.907, 2.674, 22.628], [6.985, 9.865, 16.934], [0.951, 2.305, 18.297], [10.609, 7.242, 17.199], [9.827, 4.416, 20.816], [3.268, 9.537, 18.977], [3.467, 2.673, 21.1], [7.299, 0.92, 20.615], [7.988, 5.088, 16.431], [6.052, 4.422, 22.203], [7.482, 5.179, 14.529], [7.297, 4.422, 20.617], [3.429, 5.905, 19.04], [2.05, 0.923, 20.615], [9.828, 7.919, 20.812], [4.634, 9.17, 17.292], [8.948, 1.43, 13.825], [0.827, 9.991, 18.529], [4.465, 5.728, 17.413], [10.536, 4.937, 17.402], [4.578, 7.922, 20.813], [10.16, 9.668, 22.626], [3.238, 0.305, 14.769], [1.951, 4.38, 13.924], [1.73, 8.166, 18.494], [8.392, 2.487, 18.887], [4.194, 2.002, 15.213], [0.258, 6.126, 17.779], [3.306, 6.822, 14.287], [8.799, 3.583, 14.34], [9.14, 2.644, 13.57], [2.94, 4.589, 16.868], [3.306, 2.764, 19.018], [5.626, 6.828, 14.192], [7.09, 4.879, 12.539], [1.758, 3.287, 14.221], [4.454, 6.826, 14.227], [5.935, 9.465, 19.072]]}, "run_times": ["melt and quench of 2 cells with the learned potential PET-MAD, 64 runs (156 atoms): 2,138 to 4,787 s each on 4 vCPUs (AMD EPYC, Intel Xeon).", "r²SCAN relaxation, 121 runs (156 atoms): 128 to 679 s each on 16 vCPUs (AMD EPYC, Intel Xeon).", "HSE06 single point, 3 runs (156 atoms): 426 to 552 s each on 16 vCPUs (AMD EPYC)."]}